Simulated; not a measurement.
{"material": "amorphous Si₉₂B₈ oxynitride with 7% N", "family": "silicate glasses and oxynitrides", "design": {"base": "Si", "second": "B", "second_percent": 8, "third": null, "third_percent": 0, "fourth": null, "fourth_percent": 0, "nitrogen": 7}, "nominal_atomic_percent": {"B": 2.76, "N": 4.58, "O": 60.86, "Si": 31.79}, "method": "One cell of this glass, which learned potentials quenched from the melt and DFT then relaxed. One cell's values scatter about the glass's. Springs kept the hot anions from pairing. So fast a quench leaves more disorder than a real glass has, and the composition may really crystallise or unmix. VASP then calculated the cells in r²SCAN+rVV10 at one k-point, without spin. A cell counts as relaxed if no force is over 0.15 eV/Å. A learned potential proposes how the ions follow a strain or a field, and directions in which it slides are pinned. That can leave one cell's modulus a fifth too high. The moduli are Voigt's averages, an upper bound. Neighbours are counted within 1.32 times the cation's usual distance to its three nearest anions, and their means are over the cations. The mean bond length averages each kind of bond's median. The formation energy is from the elements' crystals and molecules, whose runs had their own cutoff and k-meshes, with no correction. The electrons' responses are plain r²SCAN's. The spectrum is of independent electrons on a finer mesh, with the empty bands raised by HSE06's shift. Tauc's line is fitted where α is 30,000 to 200,000 per cm, and no gap is given where it ends well below the cells' lowest transitions. The index is at 633 nm, from ε∞ in a finite field, with that spectrum's dispersion.", "check_against_measurements": {"summary": "Against measurements on dense films and bulk glasses of oxides and oxynitrides, this method's mean error, and its root-mean-square error in a change, were: density 1% low and 5% (45 cases); Young's modulus 18% low and 21% (29 cases); index 1% high and 3% (34 cases); dielectric constant κ 3% low and 37% (76 cases); Tauc gap 13% low and 23% (31 cases, and 1 with no value). Over amorphous materials of all sorts, they were 1% high and 2% for 50 bond lengths, and 1% high and 13% for 53 coordination numbers. No formation energy or thermal conductivity was compared.", "properties": {"density": {"bar": "met", "least_change_taken_as_resolved": "12%"}, "Young's modulus": {"bar": "missed, with an error in a change of 21% (23% among films), against a bar of 11% and 64% for predicting no change", "least_change_taken_as_resolved": "26%"}, "refractive index": {"bar": "missed, with an error in a change of 4.1% among films, against a bar of 3.5% and 19% for predicting no change", "least_change_taken_as_resolved": "7%"}, "dielectric constant κ": {"bar": "missed, with an error in a change of 37% (45% among films), against a bar of 15% and 90% for predicting no change", "least_change_taken_as_resolved": "57%"}, "Tauc gap": {"bar": "missed, with an error in a change of 23%, against a bar of 9% and 39% for predicting no change", "least_change_taken_as_resolved": "26%"}, "mean bond length": {"bar": "missed, with an error in a change of 2.7% among films, against a bar of 2% and 22% for predicting no change", "least_change_taken_as_resolved": "4%"}, "mean coordination number": {"bar": "missed, with an error in a change of 13% (15% among films), against a bar of 10% and 69% for predicting no change", "least_change_taken_as_resolved": "17%"}}}, "atoms_in_the_cell": {"B": 3, "N": 5, "O": 61, "Si": 32}, "density_g_per_cm3": 2.15, "youngs_modulus_gpa": 61.228, "mean_coordination": 3.914, "mean_bond_length_angstrom": 1.617, "formation_energy_ev_per_atom": -2.747, "static_dielectric_constant": 3.699, "refractive_index": 1.473, "tauc_gap_ev": 7.25, "bulk_modulus_gpa": 39.123, "shear_modulus_gpa": 24.705, "electronic_dielectric_constant": 2.144, "hse06_gap_between_levels_at_gamma_ev": 5.428, "failures": [], "structure_from_the_learned_potential": {"cubic_cell_side_angstrom": 11.515, "positions_angstrom": {"B": [[6.374, 9.788, 7.466], [5.626, 11.047, 5.309], [2.712, 2.94, 2.656]], "N": [[10.465, 0.597, 6.614], [1.222, 3.324, 8.837], [10.445, 1.841, 9.324], [3.316, 3.188, 10.676], [7.553, 5.306, 0.073]], "O": [[3.234, 6.248, 0.508], [9.752, 5.485, 1.603], [10.03, 2.316, 2.193], [2.033, 2.285, 1.669], [10.738, 3.392, 6.659], [3.131, 4.2, 2.425], [0.366, 7.946, 10.605], [5.846, 3.112, 0.289], [5.421, 2.188, 3.016], [1.326, 2.387, 6.361], [9.709, 3.978, 4.327], [3.938, 1.127, 0.222], [5.478, 8.75, 7.568], [1.022, 5.25, 6.8], [9.125, 1.1, 0.126], [10.97, 8.867, 1.3], [4.085, 8.975, 2.824], [9.954, 6.115, 10.533], [0.736, 0.414, 8.618], [1.527, 8.541, 3.74], [6.187, 4.053, 8.646], [11.252, 6.946, 8.331], [3.674, 3.895, 7.957], [4.152, 7.685, 9.631], [7.422, 9.87, 8.329], [9.399, 8.384, 9.516], [0.22, 4.215, 2.76], [6.629, 7.815, 0.321], [7.342, 2.402, 4.685], [9.948, 11.152, 2.201], [3.02, 2.237, 3.803], [1.206, 1.497, 10.943], [7.372, 3.717, 2.292], [0.599, 6.428, 1.222], [4.116, 11.508, 2.762], [5.459, 1.703, 9.58], [5.59, 3.956, 6.117], [4.846, 0.678, 5.176], [6.163, 10.742, 6.518], [5.021, 6.177, 7.577], [7.876, 9.963, 10.943], [5.352, 5.326, 1.807], [6.773, 7.163, 9.326], [9.68, 10.849, 9.031], [2.063, 8.548, 1.196], [7.92, 2.424, 9.738], [6.102, 10.092, 1.513], [7.771, 1.091, 2.447], [5.232, 5.692, 10.675], [11.368, 1.971, 4.324], [3.167, 6.666, 2.957], [5.911, 10.28, 4.199], [9.704, 3.634, 11.227], [8.164, 4.089, 6.458], [8.45, 9.019, 1.88], [2.657, 5.574, 9.614], [11.146, 6.609, 3.623], [10.035, 5.86, 6.262], [10.427, 9.092, 3.821], [0.245, 7.747, 5.857], [6.888, 1.961, 7.295]], "Si": [[2.732, 3.982, 9.3], [3.75, 5.586, 1.911], [11.429, 6.487, 6.814], [3.752, 6.354, 10.506], [7.273, 9.238, 0.767], [4.31, 1.264, 3.742], [6.482, 4.378, 1.094], [9.618, 4.364, 5.887], [10.617, 7.366, 9.748], [9.229, 0.999, 1.728], [9.321, 2.242, 10.489], [2.528, 1.997, 0.169], [7.009, 2.359, 3.102], [4.777, 2.286, 10.923], [8.569, 9.77, 9.462], [0.614, 1.806, 9.472], [0.075, 8.033, 4.263], [6.634, 6.533, 10.832], [9.254, 5.132, 0.096], [11.192, 5.682, 2.309], [11.383, 1.721, 5.916], [5.365, 7.46, 8.519], [5.091, 10.216, 2.775], [6.96, 3.059, 6.096], [10.724, 3.105, 3.384], [0.83, 3.684, 7.206], [2.701, 8.199, 2.67], [0.638, 7.968, 0.68], [6.649, 2.496, 8.808], [10.598, 0.428, 8.261], [5.095, 4.567, 7.55], [9.924, 9.542, 2.328]]}}, "structure_relaxed_by_dft": {"cubic_cell_side_angstrom": 11.516, "positions_angstrom": {"B": [[6.382, 9.794, 7.47], [5.636, 11.058, 5.312], [2.71, 2.954, 2.665]], "N": [[10.47, 0.586, 6.61], [1.216, 3.332, 8.846], [10.449, 1.852, 9.32], [3.32, 3.184, 10.673], [7.551, 5.299, 0.07]], "O": [[3.243, 6.255, 0.51], [9.755, 5.485, 1.605], [10.03, 2.305, 2.202], [2.035, 2.298, 1.671], [10.74, 3.382, 6.653], [3.12, 4.217, 2.437], [0.364, 7.953, 10.601], [5.848, 3.105, 0.294], [5.419, 2.208, 3.022], [1.332, 2.388, 6.369], [9.716, 3.973, 4.328], [3.936, 1.128, 0.233], [5.503, 8.739, 7.563], [1.02, 5.248, 6.799], [9.125, 1.11, 0.118], [10.965, 8.841, 1.312], [4.077, 8.997, 2.821], [9.946, 6.129, 10.541], [0.739, 0.421, 8.62], [1.518, 8.553, 3.732], [6.176, 4.044, 8.644], [11.241, 6.937, 8.334], [3.664, 3.894, 7.958], [4.169, 7.683, 9.631], [7.422, 9.887, 8.344], [9.396, 8.393, 9.518], [0.226, 4.21, 2.759], [6.625, 7.813, 0.309], [7.346, 2.395, 4.682], [9.943, 11.141, 2.176], [3.02, 2.248, 3.813], [1.201, 1.505, 10.954], [7.384, 3.714, 2.287], [0.61, 6.418, 1.213], [4.124, 0.012, 2.763], [5.458, 1.69, 9.586], [5.585, 3.944, 6.109], [4.857, 0.694, 5.182], [6.162, 10.744, 6.523], [5.016, 6.169, 7.571], [7.877, 9.97, 10.951], [5.354, 5.32, 1.811], [6.781, 7.14, 9.316], [9.685, 10.861, 9.045], [2.063, 8.55, 1.19], [7.918, 2.421, 9.731], [6.099, 10.09, 1.51], [7.764, 1.088, 2.435], [5.23, 5.678, 10.673], [11.384, 1.974, 4.329], [3.173, 6.682, 2.96], [5.915, 10.292, 4.197], [9.708, 3.639, 11.224], [8.161, 4.082, 6.46], [8.444, 9.007, 1.879], [2.655, 5.58, 9.617], [11.163, 6.608, 3.619], [10.037, 5.856, 6.263], [10.413, 9.09, 3.828], [0.245, 7.747, 5.859], [6.887, 1.953, 7.293]], "Si": [[2.728, 3.987, 9.306], [3.752, 5.593, 1.918], [11.43, 6.489, 6.816], [3.756, 6.356, 10.507], [7.269, 9.234, 0.765], [4.312, 1.279, 3.752], [6.485, 4.377, 1.095], [9.614, 4.362, 5.887], [10.613, 7.372, 9.75], [9.226, 0.994, 1.719], [9.322, 2.249, 10.48], [2.529, 2.0, 0.174], [7.011, 2.358, 3.097], [4.779, 2.282, 10.928], [8.572, 9.785, 9.47], [0.615, 1.811, 9.48], [0.072, 8.038, 4.264], [6.633, 6.524, 10.827], [9.252, 5.133, 0.097], [11.2, 5.68, 2.304], [11.384, 1.721, 5.922], [5.372, 7.451, 8.511], [5.094, 10.229, 2.775], [6.958, 3.049, 6.092], [10.732, 3.099, 3.384], [0.833, 3.685, 7.215], [2.7, 8.212, 2.668], [0.641, 7.963, 0.676], [6.642, 2.488, 8.808], [10.6, 0.43, 8.257], [5.086, 4.559, 7.541], [9.917, 9.531, 2.329]]}}, "run_times": ["melt and quench on the learned potential PET-MAD-S 1.6 (with VASP's single points, to correct its pressure), 6 runs (99 to 101 atoms): 9,198 to 9,739 s each on 4 vCPUs (AMD EPYC).", "r²SCAN+rVV10 relaxation in VASP, 6 runs (99 to 101 atoms): 228 to 748 s each on 16 vCPUs (AMD EPYC, Intel Xeon).", "r²SCAN response to a field in VASP, 4 runs (99 to 101 atoms): 1,041 to 1,917 s each on 16 vCPUs (AMD EPYC).", "r²SCAN response to a field in VASP (again, by damped steps, as the Born charges had missed their sum rule), 2 runs (101 atoms): 858 to 2,435 s each on 16 vCPUs (AMD EPYC, Intel Xeon).", "r²SCAN+rVV10 force constants in VASP, 4 runs (99 to 101 atoms): 668 to 848 s each on 16 vCPUs (AMD EPYC).", "r²SCAN+rVV10 elastic constants in VASP, 6 runs (99 to 101 atoms): 670 to 1,989 s each on 16 vCPUs (AMD EPYC, Intel Xeon).", "HSE06 levels in VASP, 4 runs (99 to 101 atoms): 126 to 182 s each on 16 vCPUs (AMD EPYC).", "r²SCAN optical spectrum in VASP, 4 runs (99 to 101 atoms): 372 to 577 s each on 16 vCPUs (AMD EPYC, Intel Xeon)."]}